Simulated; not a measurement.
{"formula": "YMgZr", "space_group": "Pmmn", "property": "electric field gradients and quadrupole couplings", "method": {"name": "r²SCAN", "program": "dft", "known_error": "In our tests on 74 crystals, 83 quadrupole couplings of various elements lay typically 10% from the measured ones, and within 25% four times in five, though small ones can be far off."}, "notes": ["The gradients are for atoms at rest. Vzz is the tensor's principal value of largest size. A coupling is the size of eQVzz/h, for the isotope's tabulated quadrupole moment Q (Stone, IAEA, INDC(NDS)-0833, 2021)."], "caution": "Some of these results are doubtful; see the notes after them.", "structure": {"origin_choice": 2, "cell": {"a": 3.492, "b": 4.338, "c": 10.466}, "sites": [["Y", "2a", 0.25, 0.25, 0.2457], ["Mg", "2a", 0.25, 0.25, 0.5752], ["Zr", "2a", 0.25, 0.25, 0.9347]], "relaxed_in": "r²SCAN", "starting_structure": "a calculated one from the Alexandria database"}, "values": {"sites": {"Y": {"Vzz_1e21_V_per_m2": 2.58, "asymmetry": 0.2}, "Mg": {"Vzz_1e21_V_per_m2": 0.63, "asymmetry": 0.65, "Vzz_axis": "along a (towards a neighbouring Mg)", "isotope": "25Mg", "quadrupole_coupling_size_MHz": 3.02, "highest_NQR_line_MHz": 0.847}, "Zr": {"Vzz_1e21_V_per_m2": -7.45, "asymmetry": 0.77, "isotope": "91Zr", "quadrupole_coupling_size_MHz": 31.7, "highest_NQR_line_MHz": 8.71}}}, "ground_state": {"method": "r²SCAN", "program": "dft", "energy_above_hull_meV_per_atom": 101, "magnetic_order": "none"}, "notes_on_the_results": {"notes": ["At Y and Zr, a coarser mesh of k-points may change the gradient by up to a quarter, or by 0.04 × 10²¹ V/m² where it is small."]}, "run_times": {"this_property": ["r²SCAN single point with electric field gradients (6 atoms, 2,520 k-points): 15 s on 16 vCPUs (AMD EPYC).", "r²SCAN single point with electric field gradients (6 atoms, 1,200 k-points): 20 s on 4 vCPUs (AMD EPYC).", "Together these used 5.3 vCPU-minutes."]}}